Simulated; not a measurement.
{"formula": "Mg2ZnSi2", "space_group": "P-1", "property": "orbital make-up of the electronic states", "method": {"name": "r²SCAN, with Löwdin's projections of the states", "program": "our DFT code", "known_error": "In our tests on 61 crystals, our DFT code and VASP agreed within 0.05 eV on a centre and 1 point on a share nine times in ten, but another choice of orbitals often changes a share by 10 to 60% of itself, and typically moves a centre by 0.1 eV, or by 0.3 for an early metal's d and 0.7 for a metal's p."}, "notes": ["Our DFT code projects the states on free atoms' orbitals, made orthogonal by Löwdin's method, and our own script averages over energy, so counts and shares are approximate.", "A shell's centre is the mean energy of the middle 80% of its filled states, over all its element's atoms, and its marks are the means around their 10% and 90% points. Its count includes its share of the bonds, so a formally empty shell has one too.", "In our tests against measurement (in arXiv:1505.05245 and arXiv:2007.11150), r²SCAN put the d states of Zn and Cd 1.6 to 3.2 eV too high.", "Energies are from the Fermi level, and states are counted down to −17 eV. A shell may have gaps between its marks, so its centre is a mean and needn't be a level. Weight in a distant band can pull a mark far out, and the centre too.", "Densities of states are of both spins, and are converged to about 5%, except beside narrow peaks and in dips. Those at the Fermi level are averaged over about 0.1 eV, so beside a steep edge they take in its tail."], "caution": "Some of these results are doubtful; see the notes after them.", "values": {"filled_shells": {"Zn 3d": {"electrons_per_atom": 10.0, "centre_eV": -8.13, "lower_mark_eV": -8.5, "upper_mark_eV": -7.7}, "Si 3p": {"electrons_per_atom": 3.9, "centre_eV": -3.47, "lower_mark_eV": -7.2, "upper_mark_eV": -1.0}}, "states_at_the_fermi_level_per_eV_per_atom": 0.18, "mean_states_per_eV_per_atom_in_ranges_from_the_fermi_level": {"−1.5 to 0 eV": 0.26, "−0.3 to 0 eV": 0.18, "0 to 0.3 eV": 0.18, "0 to 1.5 eV": 0.32}, "shares_at_the_fermi_level_percent": {"Si 3p": 46, "Zn 3d": 1, "the rest": 53}, "states_at_the_fermi_level_per_eV_per_atom_of_its_element": {"Zn 3d": 0.009, "Si 3p": 0.2}}, "structure": {"cell": {"a": 4.227, "b": 5.501, "c": 8.215, "alpha": 87.37, "beta": 80.41, "gamma": 71.1}, "sites": [["Mg", "2i", 0.135, 0.2025, 0.088], ["Mg", "2i", 0.2961, 0.1689, 0.6962], ["Zn", "2i", 0.3827, 0.4279, 0.3728], ["Si", "2i", 0.0321, 0.8109, 0.578], ["Si", "2i", 0.3494, 0.6589, 0.1075]], "relaxed_in": "r²SCAN", "starting_structure": "a calculated one from the Alexandria database"}, "ground_state": {"method": "r²SCAN", "program": "our DFT code", "energy_above_hull_meV_per_atom": 111, "magnetic_order": "none"}, "notes_on_the_results": {"notes": ["Within 1.5 eV of the Fermi level the density of states, per eV and atom and averaged over about 0.1 eV, is highest (0.44) at +1.25 eV. Within 1.5 eV of the Fermi level it is lowest (0.17) at +0.05 eV.", "The rest of the states lies in shells that aren't named, such as most elements' outer s, or in no orbital, as between the atoms. At the Fermi level it is so large that the named shells are a poor description. Most metals' empty p shells aren't projected on, so their neighbours' counts and shares take in part of that weight."]}, "run_times": {"this_property": ["Our DFT code, r²SCAN single point with density of states (10 atoms, 315 k-points, 1,768-point k-mesh for the density of states): 81 s on 16 vCPUs (Intel Xeon)."]}}